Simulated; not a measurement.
{"formula": "Ag4Sb3S8", "space_group": "R-3m", "property": "Mössbauer parameters", "of": {"nucleus": "121Sb"}, "method": {"name": "r²SCAN", "program": "dft", "known_error": "In our tests its isomer shifts missed 16 measured ones by 0.5 mm/s on average, and its quadrupole couplings missed 83 measured ones of various elements, three of them Sb's, by 10% in the median."}, "notes": ["The parameters are for atoms at rest. Velocities are for the γ ray of 37.13 keV. The coupling is eQVzz, for the ground level's tabulated quadrupole moment Q of −543 mb (Stone, IAEA, INDC(NDS)-0833, 2021).", "The isomer shift is against InSb, from the density at the nucleus by a straight line that is fitted to the measured shifts of 16 sites. In our tests that line put InSb itself at +0.47 mm/s, and not at zero. How well it ranks similar crystals hasn't been tested.", "Spin–orbit coupling is left out, which can move the gradients at and beside Sb. In our tests it moved some heavy elements' by next to nothing, and Bi's in Bi₂Se₃ by over half."], "structure": {"cell": {"a": 7.645, "c": 20.037}, "sites": [["Ag", "3a", 0, 0, 0], ["Ag", "3b", 0, 0, 0.5], ["Ag", "6c", 0, 0, 0.363], ["Sb", "9d", 0.5, 0, 0.5], ["S", "6c", 0, 0, 0.2428], ["S", "18h", 0.1587, 0.8413, 0.0874]], "relaxed_in": "r²SCAN", "starting_structure": "a calculated one from the Alexandria database"}, "values": {"sites": {"Sb": {"isomer_shift_mm_per_s": -5.66, "quadrupole_coupling_mm_per_s": -2.01, "Vzz_1e21_V_per_m2": 4.58, "asymmetry": 0.06, "Vzz_axis": "at 15° to its shortest bond (to S)"}}}, "ground_state": {"method": "r²SCAN", "program": "dft", "energy_above_hull_meV_per_atom": 106, "magnetic_order": "none"}, "notes_on_the_results": {"notes": ["By Löwdin's projections, Sb's valence shell holds 1.80 s and 2.33 p electrons, of which the p orbital along the axis of Vzz holds 0.75 electrons, and the two across it 0.79 each on average. These counts move charge from anions to cations, so they compare only between sites with like neighbours, and to about 0.03 electron. In our tests an imbalance of under 0.2 electron followed the gradient poorly. In a few test crystals an s electron was worth about −19 mm/s of shift, and a p electron +1."]}, "run_times": {"this_property": ["r²SCAN single point with electric field gradients, 2 runs (15 atoms): 9 s (320 k-points) and 30 s (700 k-points) on 16 vCPUs (Intel Xeon).", "r²SCAN single point (15 atoms, 320 k-points): 11 s on 16 vCPUs (AMD EPYC).", "Together these used 13 vCPU-minutes."]}}